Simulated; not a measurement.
{"formula": "SrCuGa2Al", "space_group": "I-4m2", "property": "electric field gradients and quadrupole couplings", "method": {"name": "r²SCAN", "program": "dft", "known_error": "In our tests on 74 crystals, 83 quadrupole couplings of various elements lay typically 10% from the measured ones, and within 25% four times in five, though small ones can be far off."}, "notes": ["The gradients are for atoms at rest. Vzz is the tensor's principal value of largest size. A coupling is the size of eQVzz/h, for the isotope's tabulated quadrupole moment Q (Stone, IAEA, INDC(NDS)-0833, 2021)."], "caution": "Some of these results are doubtful; see the notes after them.", "structure": {"cell": {"a": 4.255, "c": 10.892}, "sites": [["Sr", "2a", 0, 0, 0], ["Cu", "2c", 0, 0.5, 0.25], ["Ga", "4e", 0, 0, 0.3807], ["Al", "2d", 0, 0.5, 0.75]], "relaxed_in": "r²SCAN", "starting_structure": "a calculated one from the Alexandria database"}, "values": {"sites": {"Sr": {"Vzz_1e21_V_per_m2": 1.66, "asymmetry": 0.0, "isotope": "87Sr", "quadrupole_coupling_size_MHz": 12.2, "highest_NQR_line_MHz": 2.04}, "Cu": {"Vzz_1e21_V_per_m2": -0.68, "asymmetry": 0.0, "Vzz_axis": "along c", "isotope": "63Cu", "quadrupole_coupling_size_MHz": 3.6, "highest_NQR_line_MHz": 1.8}, "Ga": {"Vzz_1e21_V_per_m2": -2.45, "asymmetry": 0.15, "isotope": "69Ga", "quadrupole_coupling_size_MHz": 10.1, "highest_NQR_line_MHz": 5.08}, "Al": {"Vzz_1e21_V_per_m2": -1.01, "asymmetry": 0.0, "isotope": "27Al", "quadrupole_coupling_size_MHz": 3.57, "highest_NQR_line_MHz": 1.07}}}, "ground_state": {"method": "r²SCAN", "program": "dft", "energy_above_hull_meV_per_atom": 75, "magnetic_order": "none"}, "notes_on_the_results": {"notes": ["By Löwdin's projections, Cu's d orbitals hold 9.71 electrons, and dxy + dx²−y² − (dxz + dyz)/2 − dz² is +0.01, with z along the axis of Vzz. These counts move charge from anions to cations, so they compare only between sites with like neighbours, and to about 0.03 electron. A positive imbalance makes Vzz more positive, but uneven p orbitals, which aren't counted, often outweigh it.", "At Sr, Ga and Al, a coarser mesh of k-points may change the gradient by up to a quarter, or by 0.04 × 10²¹ V/m² where it is small."]}, "run_times": {"this_property": ["r²SCAN single point with electric field gradients, 2 runs (5 atoms): 11 s (1,944 k-points) and 22 s (4,000 k-points) on 4 vCPUs (AMD EPYC).", "r²SCAN single point (5 atoms, 864 k-points): 18 s on 4 vCPUs (AMD EPYC).", "Together these used 3.4 vCPU-minutes."]}}